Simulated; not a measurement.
{"formula": "UGeSe4", "space_group": "P2/m", "property": "effective masses", "method": {"name": "r²SCAN+rVV10 without spin–orbit coupling or phonons, as the bare bands' conductivity masses, averaged over each edge's carriers at 300 K", "program": "The DFT code and BoltzTraP2 26.3.1"}, "notes": ["The layers lie in the bc plane.", "A carrier's mass is the harmonic mean over directions.", "The distance to the next band is the least at one k-point, among the states within 0.1 eV of the edge.", "Values are capped at 50 mₑ. A heavier mass is only rough, and the interpolation's noise can make it far too light.", "In reality an actinide's 5f bands are much changed by spin–orbit coupling and by correlation, which are left out, so the figures for any edge that is made of them are only a rough guide.", "Coordinates of k are in the reciprocal axes of the conventional cell.", "The remaining notes are on the crystal's structure and ground state.", "The ground state's two gaps alone don't show whether spin–orbit coupling has inverted the bands.", "With spin–orbit coupling a gap in r²SCAN+rVV10 is usually too narrow, unless the bands are inverted, so it needn't be nearer the real one than the gap without."], "caution": "Some of these results are doubtful; see the notes after them.", "values": {"electron_mass_mₑ": 4.4, "electron_masses_by_direction_mₑ": {"along b": 1.5, "at 14° from the normal to the ab plane": "over 50", "at 14° from a": "over 50"}, "electron_mass_within_layers_mₑ": 2.9, "electron_density_of_states_mass_mₑ": 14, "effective_density_of_conduction_states_at_300_K_per_cm3": 1.3e+21, "conduction_bottom_at": "zone-boundary point k = (0.5, 0.5, 0)", "distance_to_the_next_conduction_band_eV": 0.0, "hole_mass_mₑ": 1.3, "hole_masses_by_direction_mₑ": {"along c": 0.61, "along b": 2.0, "along a": 9.7}, "hole_mass_within_layers_mₑ": 0.94, "hole_density_of_states_mass_mₑ": 4.5, "effective_density_of_valence_states_at_300_K_per_cm3": 2.4e+20, "valence_top_at": "zone-boundary point k = (0, 0, 0.5)", "distance_to_the_next_valence_band_eV": 0.59}, "structure": {"cell": {"a": 5.975, "b": 4.058, "c": 6.851, "beta": 89.93}, "sites": [["U", "1a", 0, 0, 0], ["Ge", "1f", 0, 0.5, 0.5], ["Se", "2m", 0.2425, 0, 0.3179], ["Se", "2n", 0.2462, 0.5, 0.8403]], "relaxed_in": "r²SCAN+rVV10", "starting_structure": "a calculated one from the Alexandria database"}, "ground_state": {"method": "r²SCAN+rVV10", "program": "dft", "energy_above_hull_meV_per_atom": 214, "magnetic_order": "none"}, "notes_on_the_results": {"notes": ["Electrons, whose edge lies at the zone-boundary point k = (0.5, 0.5, 0): 1.50 mₑ along b, 61 at 14° from the normal to the ab plane and 140 at 14° from a, with a harmonic mean of 4.36. Within the layers the mass runs from 1.50 mₑ along b to 63 along c, with a harmonic mean of 2.94, or 2.92 with the heavier counted as 50. Their density-of-states mass, with all bands and valleys, is 13.8 mₑ. At the edge's own wavevector, the next band lies 0.05 eV higher. Among the states within 0.1 eV of the edge, that vertical distance falls to zero.", "HSE06 puts the conduction bottom at zone-boundary point k = (0, 0.5, 0), so the electrons' masses may differ from these.", "HSE06 puts the valence top at zone-boundary point k = (0.5, 0, 0.5), so the holes' masses may differ from these.", "The remaining notes are on the crystal's structure and ground state.", "In r²SCAN+rVV10, a gap as narrow as this crystal's is often half the real one, or less."], "on_the_method": {"known_error": "We have no test on bands as narrow as its electrons', whose masses depend strongly on the functional, and whose real carriers often hop as small polarons."}}, "run_times": {"this_property": ["r²SCAN+rVV10 single point with band energies, 2 runs (6 atoms, 144 k-points): 24 s (bands at 1 k-point) and 36 s (bands at 93 k-points) on 4 vCPUs (Intel Xeon).", "r²SCAN+rVV10 single point with band energies, 4 runs (6 atoms, 144 k-points): from 9 s (bands at 263 k-points) to 11 s (bands at 320 k-points) on 16 vCPUs (Intel Xeon), summing to 39 s.", "BoltzTraP2, band interpolation and Boltzmann transport (6 atoms, 5 bands, 608 irreducible k-points): 6 s on 4 vCPUs (AMD EPYC).", "Together these used 15 vCPU-minutes."]}}